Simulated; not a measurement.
{"formula": "K4Nd3TbSe8", "space_group": "R-3m", "property": "band gap", "method": {"name": "HSE06, without phonons or spin–orbit coupling", "program": "our DFT code", "known_error": "In our tests on six semiconductors with 4f electrons in the core, HSE06's gap was narrower than the measured one, mostly an edge of absorption, by 0.35 eV on average and by up to 0.6."}, "notes": ["Whether the gap is direct is left open, since the calculated cell is nearly 4 copies of a smaller one, whose bands it folds together.", "Real 4f levels can lie within the gap, and absorb light below it.", "The remaining notes are on the crystal's structure and ground state.", "Nd and Tb are calculated as trivalent, with their 4f electrons held in the core, so those moments and levels are left out. Their PAW files are pslibrary's, regenerated with an added f projector that was set by agreement with VASP."], "values": {"band_gap_eV": 2.61, "gap_type": null, "least_direct_gap_eV": null}, "structure": {"cell": {"a": 8.56, "c": 22.706}, "sites": [["K", "3a", 0, 0, 0], ["K", "9e", 0.5, 0, 0], ["Nd", "9d", 0.5, 0, 0.5], ["Tb", "3b", 0, 0, 0.5], ["Se", "6c", 0, 0, 0.2385], ["Se", "18h", 0.1634, 0.8366, 0.5707]], "relaxed_in": "r²SCAN+rVV10", "starting_structure": "a calculated one from the Alexandria database"}, "ground_state": {"method": "r²SCAN+rVV10", "program": "our DFT code", "energy_above_hull_meV_per_atom": 2, "band_gap_eV": 2.14, "magnetic_order_without_4f_moments": "none"}, "run_times": {"this_property": ["Our DFT code, HSE06 single point with band energies (16 atoms, 25 k-points, bands at 3 k-points): 3.5 min on 16 vCPUs (Intel Xeon)."]}}